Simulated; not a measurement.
{"formula": "Cu2HgSiS4", "space_group": "Pmn2_1", "property": "point defect", "of": {"defect": "S vacancy", "site": ["S", "2a", 0, 0.3576, 0.0893]}, "method": {"name": "HSE06 supercell at one k-point, with the atoms held where r²SCAN left them after a search in PBEsol, and corrected for its size", "program": "VASP 6.6.1, with our DFT code for the band gap and the permittivities, and pydefect 0.10.1 for the correction", "known_error": "Seven anion vacancies' levels were 0.5 eV from measured ones on average."}, "notes": ["VASP then ran HSE06 on three of the defect's structures and on the perfect cell, with the atoms held. Those are the states that were stable in r²SCAN or might become so, and the hybrid hasn't tested any other charge. The valence-band top is the perfect cell's highest level, moved by r²SCAN's step from its k-point to the true top, and the gap of 1.6 eV is HSE06's by our DFT code. These values leave out spin–orbit coupling, which hardly changes the ground state's gap.", "The remaining notes are on the crystal's structure and ground state.", "r²SCAN puts Cu's and Ag's filled d levels too high, so such a compound's gap is typically 0.6 to 1.1 eV too narrow, and can close."], "caution": "Some of these results are doubtful; see the notes after them.", "values": {"host_band_gap_eV": 1.64, "stable_charges": [0, -1], "transition_levels": [{"charges": "0/-1", "above_valence_band_eV": 1.39, "below_conduction_band_eV": 0.25}]}, "structure": {"cell": {"a": 7.609, "b": 6.447, "c": 6.266}, "sites": [["Cu", "4b", 0.2489, 0.1734, 0], ["Hg", "2a", 0, 0.3478, 0.4948], ["Si", "2a", 0, 0.6813, 0.0055], ["S", "2a", 0, 0.3576, 0.0893], ["S", "2a", 0, 0.7116, 0.6647], ["S", "4b", 0.2228, 0.8407, 0.1362]], "relaxed_in": "r²SCAN", "starting_structure": "a calculated one from the Materials Project"}, "ground_state": {"method": "r²SCAN", "program": "our DFT code", "energy_above_hull_meV_per_atom": 0, "magnetic_order": "none"}, "notes_on_the_results": {"notes": ["Charges from +2 to −4 were calculated, in a supercell of 64 atoms whose images lie 11.8 Å apart. There, at one mean-value k-point, away from Γ, VASP relaxed 22 defect structures with PBEsol, and then, with r²SCAN, the best at each charge that the defect held. A relaxation stops, often at its first step in the second functional, once it is predicted to gain under 4 meV more in the first or 8 meV in the second, and that gain is counted. One that runs out of steps may have up to 50 meV left. The size correction (after Kumagai and Oba) uses a static permittivity of 10.2 to 15.0 by axis. Of three sites it is on the one that is lowest at a charge of +2, by 0.29 and 0.35 eV in PBEsol. Its other charges were started only there, and on another site its levels may differ.", "As the Fermi level rises through the gap, the defect's charge goes from 0 to −1. (0/−1) lies 1.39 eV above the valence-band top and 0.25 eV below the conduction-band bottom. No positive state was found to be stable in the gap.", "Counting from the valence-band top, the study from r²SCAN's energies, in the same gap, has (0/−1) at 1.53 eV.", "At a charge of 0, one Hg atom nearby moves 2.3 Å, into the empty site, and then has 1 Si at 2.60 Å and 2 Cu at 2.74 Å. At a charge of −1, with one unpaired electron and 51% of the atoms' spin on one Hg and one Si, one Hg atom nearby moves 2.2 Å, into the empty site, and then has 1 Si at 2.63 Å and 2 Cu at 2.70 Å.", "At a charge of 0 and −1 it has in effect become Hg on S's site beside a vacancy of Hg. No barrier to that change was calculated, so a plain vacancy may persist, with other levels. Only the nearest neighbours are listed, so longer bonds may be left out."]}, "run_times": {"this_property": ["Our DFT code, r²SCAN single point (16 atoms, 36 k-points): 13 s on 4 vCPUs (AMD EPYC).", "Our DFT code, HSE06 single point with band energies (16 atoms, 54 k-points, bands at 2 k-points): 2.4 min on 16 vCPUs (AMD EPYC).", "Our DFT code, r²SCAN single point with band energies (16 atoms, 64 k-points, bands at 4 k-points): 13 s on 4 vCPUs (AMD EPYC).", "Our DFT code, r²SCAN DFPT Γ-point phonons, permittivity and Born charges with their ground state (16 atoms, 120 k-points, 504-point k-mesh for the density and further k-points of its own for the field's response): 3.1 min on 16 vCPUs (AMD EPYC).", "pydefect, finite-size charge corrections, 24 runs: 2 s each on 4 vCPUs (Intel Xeon), summing to 48 s.", "Its runs, timed or not, include those on the perfect crystal, and the semilocal search for the defect's structures."]}}